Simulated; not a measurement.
{"formula": "SrCu2SiP", "space_group": "I4mm", "property": "electric field gradients and quadrupole couplings", "method": {"name": "r²SCAN", "program": "dft", "known_error": "In our tests on 74 crystals, 83 quadrupole couplings of various elements lay typically 10% from the measured ones, and within 25% four times in five, though small ones can be far off."}, "notes": ["The gradients are for atoms at rest. Vzz is the tensor's principal value of largest size. A coupling is the size of eQVzz/h, for the isotope's tabulated quadrupole moment Q (Stone, IAEA, INDC(NDS)-0833, 2021)."], "caution": "Some of these results are doubtful; see the notes after them.", "structure": {"cell": {"a": 4.128, "c": 9.894}, "sites": [["Sr", "2a", 0, 0, 0], ["Cu", "4b", 0, 0.5, 0.2486], ["Si", "2a", 0, 0, 0.3726], ["P", "2a", 0, 0, 0.6114]], "relaxed_in": "r²SCAN", "starting_structure": "a calculated one from the Open Quantum Materials Database"}, "values": {"sites": {"Sr": {"Vzz_1e21_V_per_m2": 0.29, "asymmetry": 0.0, "isotope": "87Sr", "quadrupole_coupling_size_MHz": 2.14, "highest_NQR_line_MHz": 0.357}, "Cu": {"Vzz_1e21_V_per_m2": -0.61, "asymmetry": 0.4, "Vzz_axis": "along c", "isotope": "63Cu", "quadrupole_coupling_size_MHz": 3.24, "highest_NQR_line_MHz": 1.66}, "Si": {"Vzz_1e21_V_per_m2": 3.46, "asymmetry": 0.0}, "P": {"Vzz_1e21_V_per_m2": 4.56, "asymmetry": 0.0}}}, "ground_state": {"method": "r²SCAN", "program": "dft", "energy_above_hull_meV_per_atom": 69, "magnetic_order": "none"}, "notes_on_the_results": {"notes": ["By Löwdin's projections, Cu's d orbitals hold 9.72 electrons, and dxy + dx²−y² − (dxz + dyz)/2 − dz² is +0.02, with z along the axis of Vzz. These counts move charge from anions to cations, so they compare only between sites with like neighbours, and to about 0.03 electron. A positive imbalance makes Vzz more positive, but uneven p orbitals, which aren't counted, often outweigh it.", "At Sr, Si and P, a coarser mesh of k-points may change the gradient by up to a quarter, or by 0.04 × 10²¹ V/m² where it is small."]}, "run_times": {"this_property": ["r²SCAN single point with electric field gradients, 2 runs (5 atoms): 22 s (2,304 k-points) and 38 s (4,800 k-points) on 4 vCPUs (AMD EPYC).", "r²SCAN single point (5 atoms, 1,125 k-points): 16 s on 4 vCPUs (AMD EPYC).", "Together these used 5.1 vCPU-minutes."]}}